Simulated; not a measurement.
{"formula": "Sr2InO3Br", "space_group": "P4/nmm", "property": "electric field gradients and quadrupole couplings", "method": {"name": "r²SCAN+rVV10", "program": "dft", "known_error": "In our tests on 74 crystals, 83 quadrupole couplings of various elements lay typically 10% from the measured ones, and within 25% four times in five, though small ones can be far off."}, "notes": ["The gradients are for atoms at rest. Vzz is the tensor's principal value of largest size. A coupling is the size of eQVzz/h, for the isotope's tabulated quadrupole moment Q (Stone, IAEA, INDC(NDS)-0833, 2021). A site's number counts its element's sites in the structure's order.", "Spin–orbit coupling is left out, which can move the gradients at and beside In. In our tests it moved some heavy elements' by next to nothing, and Bi's in Bi₂Se₃ by over half.", "The remaining notes are on the crystal's structure and ground state.", "The gap in r²SCAN+rVV10 is typically 20 to 30% too narrow, by our tests."], "caution": "The crystal's structure or ground state is in some doubt; see the notes after the results.", "structure": {"origin_choice": 2, "cell": {"a": 4.134, "c": 14.795}, "sites": [["Sr", "2c", 0.25, 0.25, 0.0911], ["Sr", "2c", 0.25, 0.25, 0.3364], ["In", "2c", 0.25, 0.25, 0.7928], ["O", "2c", 0.25, 0.25, 0.933], ["O", "4f", 0.75, 0.25, 0.2319], ["Br", "2c", 0.25, 0.25, 0.5773]], "relaxed_in": "r²SCAN+rVV10", "starting_structure": "a calculated one, made by putting other elements into a structure from the Materials Project or the Crystallography Open Database and relaxing it with the learned potential PET-OMat"}, "values": {"sites": {"Sr1": {"Vzz_1e21_V_per_m2": -8.3, "asymmetry": 0.0, "isotope": "87Sr", "quadrupole_coupling_size_MHz": 61.2, "highest_NQR_line_MHz": 10.2}, "Sr2": {"Vzz_1e21_V_per_m2": 1.44, "asymmetry": 0.0, "isotope": "87Sr", "quadrupole_coupling_size_MHz": 10.6, "highest_NQR_line_MHz": 1.77}, "In": {"Vzz_1e21_V_per_m2": 6.65, "asymmetry": 0.0, "isotope": "115In", "quadrupole_coupling_size_MHz": 124, "highest_NQR_line_MHz": 20.7}, "O1": {"Vzz_1e21_V_per_m2": 1.86, "asymmetry": 0.0, "isotope": "17O", "quadrupole_coupling_size_MHz": 1.15, "highest_NQR_line_MHz": 0.345}, "O2": {"Vzz_1e21_V_per_m2": 6.54, "asymmetry": 0.32, "isotope": "17O", "quadrupole_coupling_size_MHz": 4.05, "highest_NQR_line_MHz": 1.19}, "Br": {"Vzz_1e21_V_per_m2": 2.08, "asymmetry": 0.0, "Vzz_axis": "along c (along its bonds to In and Sr)", "isotope": "79Br", "quadrupole_coupling_size_MHz": 15.5, "highest_NQR_line_MHz": 7.77}}}, "ground_state": {"method": "r²SCAN+rVV10", "program": "dft", "energy_above_hull_meV_per_atom": 25, "magnetic_order": "none"}, "notes_on_the_results": {"notes": ["By Löwdin's projections, Br's p orbital along the axis of Vzz holds 1.78 electrons, and the two across it 1.80 each on average. These counts move charge from anions to cations, so they compare only between sites with like neighbours, and to about 0.03 electron. In our tests an imbalance of under 0.2 electron followed the gradient poorly.", "The remaining notes are on the crystal's structure and ground state.", "The crystal's strongest bonds, judged by their lengths, formed layers before its relaxation, and now form a three-dimensional network."]}, "run_times": {"this_property": ["r²SCAN+rVV10 single point with electric field gradients (14 atoms, 243 k-points): 27 s on 4 vCPUs (Intel Xeon).", "r²SCAN+rVV10 single point (14 atoms, 243 k-points): 30 s on 4 vCPUs (Intel Xeon).", "Together these used 3.8 vCPU-minutes."]}}